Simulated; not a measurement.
{"formula": "Th3As4", "space_group": "I-43d", "property": "Pockels effect", "method": {"name": "r²SCAN perturbation theory for χ⁽²⁾, the Raman tensors and the Born charges, and r²SCAN+rVV10 finite displacements for the vibrations at Γ, in a clamped cell at 0 K and at low optical frequency", "program": "The DFT code, with our own scripts for combining those by Veithen, Gonze and Ghosez's formula", "known_error": "The error of these figures isn't known, since our tests against measurement counted no such run."}, "notes": ["A direction in square brackets is a lattice vector's.", "The values leave out spin–orbit coupling.", "The remaining notes are on the crystal's structure and ground state.", "With spin–orbit coupling a gap in r²SCAN+rVV10 is usually too narrow, so it needn't be nearer the real one than the gap without."], "caution": "Some of these results are doubtful; see the notes after them.", "structure": {"cell": {"a": 8.872}, "sites": [["Th", "12a", 0.375, 0, 0.25], ["As", "16c", 0.0782, 0.0782, 0.0782]], "relaxed_in": "r²SCAN+rVV10", "starting_structure": "a calculated one from the Materials Project"}, "values": {"largest_r_pm_per_V": null, "largest_n3r_pm_per_V": null, "largest_n3r_over_the_permittivity_along_the_field_pm_per_V": null}, "ground_state": {"method": "r²SCAN+rVV10", "program": "dft", "energy_above_hull_meV_per_atom": 0, "magnetic_order": "none"}, "notes_on_the_results": {"notes": ["This run failed a check, so its figures are only in these notes, as calculated, and aren't given as values. In r²SCAN+rVV10 the least direct gap is only 0.61 eV, under our limit of 0.7 eV, below which a response of third order depends strongly on the gap, and may not be converged.", "The electrons' response keeps r²SCAN's own gap, which is about 0.6 eV on its k-mesh, though a mesh can miss the band edges. The cell is clamped, as above its acoustic resonances, so the part that a piezoelectric strain adds is left out.", "r in pm/V, with its electrons' and its ions' parts in brackets, and x, y and z along a, b and c: r₄₁ = +0.65 (+0.50, +0.15), and symmetry gives the rest.", "The largest coefficient for any polarisation of the light and direction of the field is 0.75 pm/V, for light polarised along [111] and a field along [111]. The clamped permittivity along that field is 33.3.", "Of that coefficient, taken as positive, the electrons give +0.58 pm/V and the ions +0.17. The ions' largest parts come from the vibrations at 158 cm⁻¹ (+0.80 pm/V, with its kinetic energy 72% on As and 28% on Th) and 161 cm⁻¹ (−0.64 pm/V, with 90% on As).", "The electrons' refractive index n at low frequency is 4.465. A field E changes the refractive index n by −n³rE/2.", "The product n³r reaches 66.8 pm/V, for about the same light and field as r.", "The ratio of n³r to the clamped permittivity along the field reaches 2.00 pm/V, for about the same light and field as r.", "The remaining notes are on the crystal's structure and ground state.", "At its size, the gap in r²SCAN+rVV10 is typically 20 to 40% too narrow, by our tests, and can be under half the real one."]}, "run_times": {"this_property": ["r²SCAN DFPT Raman tensors and χ⁽²⁾ with their ground state (14 atoms, 3×3×3 k-mesh, 6×6×6 k-mesh for the density and further k-points of its own for the field's response): 6.6 min on 16 vCPUs (Intel Xeon).", "r²SCAN+rVV10 finite-difference Γ-point phonons with their ground state (14 atoms, 5×5×5 k-mesh): 89 s on 16 vCPUs (AMD EPYC).", "r²SCAN DFPT permittivity and Born charges with their ground state (14 atoms, 5×5×5 k-mesh, further k-points of its own for the field's response): 34 s on 16 vCPUs (AMD EPYC).", "Together these used 2.3 vCPU-hours."]}}